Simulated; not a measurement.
{"material": "amorphous Fe₆₆Co₂₄B₁₀", "nominal_atomic_percent": {"B": 10.0, "Co": 24.0, "Fe": 66.0}, "how_its_cells_were_made": "The learned potential PET-OMat-S 1.0 cooled 4 melts of about 100 atoms (starting temperature 2600 to 2900 K) at 72 to 80 K/ps, with its pressure corrected to DFT's, to 45% of their starting temperature, and then to 300 K in a few ps. VASP, in r²SCAN at one k-point, with collinear spin from a ferromagnetic start, then relaxed each glass's atoms and volume at 0 K. So fast a quench leaves more disorder than a real glass has, and the composition may really crystallise or unmix.", "cell": "Number 1 of 4. One cell's values scatter about the glass's.", "atoms_in_the_cell": {"B": 10, "Co": 24, "Fe": 66}, "structure": {"method": "A learned potential's quench, relaxed in r²SCAN by VASP.", "cubic_cell_side_angstrom": 10.364, "positions_angstrom": {"B": [[6.0, 0.27, 5.69], [6.18, 4.96, 8.65], [9.51, 6.96, 2.69], [4.84, 4.23, 5.98], [9.53, 4.56, 7.71], [1.29, 7.27, 4.46], [1.62, 4.25, 2.32], [7.42, 7.54, 10.11], [4.85, 8.84, 8.31], [7.93, 3.16, 2.92]], "Co": [[2.9, 3.69, 6.53], [2.23, 9.31, 0.49], [9.3, 10.36, 8.74], [4.2, 5.35, 7.72], [6.92, 5.8, 0.67], [7.62, 3.79, 7.49], [9.1, 0.52, 5.13], [3.75, 7.53, 7.09], [5.88, 6.99, 8.72], [6.96, 6.74, 4.61], [9.16, 7.07, 0.72], [4.12, 3.8, 4.04], [1.18, 0.28, 7.01], [0.76, 2.28, 6.0], [0.51, 4.58, 6.25], [0.23, 5.53, 1.68], [1.17, 7.21, 10.33], [10.12, 3.19, 2.62], [2.36, 5.34, 0.57], [3.42, 7.21, 1.56], [2.49, 0.0, 3.1], [10.26, 9.28, 0.34], [1.67, 3.71, 4.34], [7.23, 1.32, 8.99]], "Fe": [[6.93, 3.53, 9.88], [9.76, 9.12, 6.64], [4.77, 5.13, 10.19], [9.3, 1.75, 7.25], [4.82, 2.06, 5.64], [9.21, 1.43, 0.36], [3.54, 7.46, 9.53], [2.95, 3.7, 9.28], [9.41, 7.63, 4.62], [3.51, 9.9, 6.3], [9.34, 9.25, 2.63], [7.48, 7.6, 2.34], [9.23, 3.16, 9.18], [0.95, 3.2, 8.11], [6.29, 5.66, 6.71], [7.64, 10.07, 6.9], [3.11, 1.71, 7.72], [1.96, 5.93, 8.17], [4.72, 10.25, 4.18], [5.65, 8.51, 6.18], [8.71, 4.16, 0.97], [2.24, 2.31, 2.61], [3.19, 8.18, 4.3], [9.09, 8.06, 8.89], [4.65, 6.14, 5.0], [0.99, 0.99, 9.37], [0.19, 5.53, 4.05], [3.16, 9.91, 8.79], [5.36, 0.54, 7.71], [6.61, 1.66, 3.9], [4.07, 9.38, 1.87], [8.19, 5.76, 8.86], [5.2, 10.3, 10.28], [0.97, 3.17, 0.52], [7.38, 9.32, 4.49], [8.99, 3.08, 4.83], [5.59, 7.91, 0.68], [7.11, 1.95, 6.31], [5.38, 8.03, 3.44], [4.64, 1.51, 2.28], [8.2, 5.31, 3.07], [5.37, 5.82, 2.56], [2.35, 5.85, 5.65], [8.65, 1.17, 2.77], [0.87, 9.43, 4.54], [0.07, 5.23, 9.62], [6.43, 9.96, 2.31], [7.86, 7.56, 6.77], [0.71, 0.64, 1.64], [2.63, 5.86, 3.21], [8.58, 5.34, 5.82], [2.72, 1.48, 4.96], [6.53, 4.11, 4.62], [6.14, 3.7, 1.97], [3.68, 3.76, 1.53], [0.46, 1.36, 3.92], [1.62, 8.08, 6.39], [1.08, 8.74, 8.61], [4.9, 2.35, 10.12], [7.89, 9.57, 0.49], [10.19, 6.62, 7.28], [1.1, 7.92, 2.38], [6.82, 9.12, 8.82], [5.25, 3.2, 7.83], [2.92, 1.29, 0.49], [6.91, 1.63, 1.14]]}}, "density": {"method": "The volume that VASP's r²SCAN gave after the learned potential's quench.", "known_error": "Against 31 measured amorphous metals it was 3% high on average, and its root-mean-square error in a change was 9%.", "g_per_cm3": 7.77}}